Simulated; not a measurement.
{"formula": "C24H16Cd2N18", "space_group": "P-1", "property": "electric field gradients and quadrupole couplings", "method": {"name": "r²SCAN+rVV10", "program": "dft", "known_error": "In our tests on 74 crystals, 83 quadrupole couplings of various elements lay typically 10% from the measured ones, and within 25% four times in five, though small ones can be far off."}, "notes": ["The gradients are for atoms at rest. Vzz is the tensor's principal value of largest size. A coupling is the size of eQVzz/h, for the isotope's tabulated quadrupole moment Q (Stone, IAEA, INDC(NDS)-0833, 2021). A site's number counts its element's sites in the structure's order.", "Our tests had no ²H, and no ¹⁴N in a molecule. Where water or a CH₃, NH₃ or NH₄ group turns, a measured coupling is an average, and can be far smaller.", "The remaining notes are on the crystal's structure and ground state.", "r²SCAN makes azides too stable beside N₂. So an azide can seem stable though the real one would release energy by giving off N₂.", "The gap in r²SCAN+rVV10 is typically 20 to 30% too narrow, by our tests."], "caution": "Some of these results are doubtful; see the notes after them.", "structure": {"cell": {"a": 7.874, "b": 8.635, "c": 9.943, "alpha": 76.7, "beta": 73.88, "gamma": 82.66}, "sites": [["Cd", "2i", 0.2061, 0.3725, 0.469], ["C", "2i", 0.0326, 0.1047, 0.3708], ["C", "2i", 0.0871, 0.1962, 0.1014], ["C", "2i", 0.0951, 0.2191, 0.2337], ["C", "2i", 0.1069, -0.0018, 0.5879], ["C", "2i", 0.1613, 0.3052, 0.9789], ["C", "2i", 0.2493, 0.4444, 0.1268], ["C", "2i", 0.2441, 0.4317, 0.9915], ["C", "2i", 0.2418, 0.007, 0.6643], ["C", "2i", 0.2983, 0.8764, 0.7567], ["C", "2i", 0.4475, 0.1605, 0.6871], ["C", "2i", 0.4317, 0.8921, 0.818], ["C", "2i", 0.4915, 0.9633, 0.2172], ["N", "2i", 0.0811, 0.6422, 0.3884], ["N", "2i", 0.1066, 0.7282, 0.2734], ["N", "2i", 0.1306, 0.0985, 0.4617], ["N", "2i", 0.1328, 0.8131, 0.1619], ["N", "2i", 0.1765, 0.3415, 0.2446], ["N", "2i", 0.2357, 0.5277, 0.6402], ["N", "2i", 0.3168, 0.1474, 0.6299], ["N", "2i", 0.3786, 0.5441, 0.646], ["N", "2i", 0.4821, 0.4414, 0.3379], ["H", "2i", 0.0281, 0.0935, 0.0936], ["H", "2i", 0.1537, 0.291, 0.8754], ["H", "2i", 0.2388, 0.7643, 0.779], ["H", "2i", 0.3165, 0.5384, 0.1419], ["H", "2i", 0.307, 0.5176, 0.8991], ["H", "2i", 0.3858, 0.945, 0.1732], ["H", "2i", 0.4756, 0.7919, 0.8913], ["H", "2i", 0.5062, 0.2746, 0.6557]], "relaxed_in": "r²SCAN+rVV10", "starting_structure": "a measured one from the Crystallography Open Database"}, "values": {"sites": {"Cd": {"Vzz_1e21_V_per_m2": -3.62, "asymmetry": 0.75}, "C1": {"Vzz_1e21_V_per_m2": 2.39, "asymmetry": 0.55}, "C2": {"Vzz_1e21_V_per_m2": 3.21, "asymmetry": 0.23}, "C3": {"Vzz_1e21_V_per_m2": 2.11, "asymmetry": 0.84}, "C4": {"Vzz_1e21_V_per_m2": 2.32, "asymmetry": 0.54}, "C5": {"Vzz_1e21_V_per_m2": 4.03, "asymmetry": 0.05}, "C6": {"Vzz_1e21_V_per_m2": 3.16, "asymmetry": 0.75}, "C7": {"Vzz_1e21_V_per_m2": 3.21, "asymmetry": 0.06}, "C8": {"Vzz_1e21_V_per_m2": 2.15, "asymmetry": 0.84}, "C9": {"Vzz_1e21_V_per_m2": 3.04, "asymmetry": 0.16}, "C10": {"Vzz_1e21_V_per_m2": 3.15, "asymmetry": 0.75}, "C11": {"Vzz_1e21_V_per_m2": 3.89, "asymmetry": 0.07}, "C12": {"Vzz_1e21_V_per_m2": 3.29, "asymmetry": 0.04}, "N1": {"Vzz_1e21_V_per_m2": 5.79, "asymmetry": 0.32, "Vzz_axis": "towards a neighbouring N", "isotope": "14N", "quadrupole_coupling_size_MHz": 2.86, "highest_NQR_line_MHz": 2.38}, "N2": {"Vzz_1e21_V_per_m2": -1.06, "asymmetry": 0.35, "Vzz_axis": "towards a neighbouring N", "isotope": "14N", "quadrupole_coupling_size_MHz": 0.525, "highest_NQR_line_MHz": 0.44}, "N3": {"Vzz_1e21_V_per_m2": -10.1, "asymmetry": 0.31, "Vzz_axis": "at 62° to its shortest bond (to C)", "isotope": "14N", "quadrupole_coupling_size_MHz": 5.01, "highest_NQR_line_MHz": 4.14}, "N4": {"Vzz_1e21_V_per_m2": -2.39, "asymmetry": 0.72, "Vzz_axis": "at 90° to its shortest bond (to N)", "isotope": "14N", "quadrupole_coupling_size_MHz": 1.18, "highest_NQR_line_MHz": 1.1}, "N5": {"Vzz_1e21_V_per_m2": -7.81, "asymmetry": 0.17, "Vzz_axis": "at 58° to its shortest bond (to C)", "isotope": "14N", "quadrupole_coupling_size_MHz": 3.86, "highest_NQR_line_MHz": 3.06}, "N6": {"Vzz_1e21_V_per_m2": 3.4, "asymmetry": 0.16, "Vzz_axis": "towards a neighbouring N", "isotope": "14N", "quadrupole_coupling_size_MHz": 1.68, "highest_NQR_line_MHz": 1.33}, "N7": {"Vzz_1e21_V_per_m2": -7.85, "asymmetry": 0.16, "Vzz_axis": "at 58° to its shortest bond (to C)", "isotope": "14N", "quadrupole_coupling_size_MHz": 3.88, "highest_NQR_line_MHz": 3.07}, "N8": {"Vzz_1e21_V_per_m2": -1.11, "asymmetry": 0.3, "Vzz_axis": "towards a neighbouring N", "isotope": "14N", "quadrupole_coupling_size_MHz": 0.549, "highest_NQR_line_MHz": 0.453}, "N9": {"Vzz_1e21_V_per_m2": 4.97, "asymmetry": 0.24, "Vzz_axis": "towards a neighbouring N", "isotope": "14N", "quadrupole_coupling_size_MHz": 2.46, "highest_NQR_line_MHz": 1.99}, "H1": {"Vzz_1e21_V_per_m2": 2.84, "asymmetry": 0.07, "isotope": "2H", "quadrupole_coupling_size_MHz": 0.196, "highest_NQR_line_MHz": 0.151}, "H2": {"Vzz_1e21_V_per_m2": 2.84, "asymmetry": 0.03, "isotope": "2H", "quadrupole_coupling_size_MHz": 0.196, "highest_NQR_line_MHz": 0.149}, "H3": {"Vzz_1e21_V_per_m2": 2.88, "asymmetry": 0.06, "isotope": "2H", "quadrupole_coupling_size_MHz": 0.199, "highest_NQR_line_MHz": 0.152}, "H4": {"Vzz_1e21_V_per_m2": 2.81, "asymmetry": 0.08, "isotope": "2H", "quadrupole_coupling_size_MHz": 0.194, "highest_NQR_line_MHz": 0.149}, "H5": {"Vzz_1e21_V_per_m2": 2.91, "asymmetry": 0.06, "isotope": "2H", "quadrupole_coupling_size_MHz": 0.201, "highest_NQR_line_MHz": 0.154}, "H6": {"Vzz_1e21_V_per_m2": 2.75, "asymmetry": 0.05, "isotope": "2H", "quadrupole_coupling_size_MHz": 0.19, "highest_NQR_line_MHz": 0.145}, "H7": {"Vzz_1e21_V_per_m2": 2.87, "asymmetry": 0.05, "isotope": "2H", "quadrupole_coupling_size_MHz": 0.198, "highest_NQR_line_MHz": 0.151}, "H8": {"Vzz_1e21_V_per_m2": 2.75, "asymmetry": 0.08, "isotope": "2H", "quadrupole_coupling_size_MHz": 0.19, "highest_NQR_line_MHz": 0.146}}}, "ground_state": {"method": "r²SCAN+rVV10", "program": "dft", "energy_above_hull_meV_per_atom": 294, "magnetic_order": "none"}, "notes_on_the_results": {"notes": ["By Löwdin's projections, N3's p orbital along the axis of Vzz holds 1.62 electrons, and the two across it 1.14 each on average; N5's p orbital along the axis of Vzz holds 1.59 electrons, and the two across it 1.17 each on average; N7's p orbital along the axis of Vzz holds 1.60 electrons, and the two across it 1.18 each on average. These counts move charge from anions to cations, so they compare only between sites with like neighbours, and to about 0.03 electron. In our tests such counts followed large changes of a gradient, but not always those of about 10%.", "Where the asymmetry is near 1, Vzz's sign and axis say little.", "The remaining notes are on the crystal's structure and ground state.", "Its volume ends 6% smaller than in the measured structure from which it began. The calculation leaves out thermal and zero-point expansion."]}, "run_times": {"this_property": ["r²SCAN+rVV10 single point with electric field gradients (60 atoms, 75 k-points): 35 s on 16 vCPUs (AMD EPYC).", "r²SCAN+rVV10 single point (60 atoms, 75 k-points): 53 s on 16 vCPUs (AMD EPYC).", "Together these used 23 vCPU-minutes."]}}